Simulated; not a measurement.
{"formula": "CaMgSn", "space_group": "P-62m", "property": "lattice thermal conductivity", "of": {"temperature_K": 300}, "method": {"name": "the phonons' Boltzmann equation with three-phonon, four-phonon and isotope scattering but none by electrons, and wave-like tunnelling between branches, on forces from r²SCAN", "program": "The DFT code, phono3py 4.13 and FourPhonon 1.3, with our own scripts for the force constants", "known_error": "In our test of r²SCAN near 300 K on 44 crystals that are bonded in three dimensions, it lay typically 13% above single crystals' measured values and 50% above polycrystals', and one in ten was off by a factor of 2. None of those was a metal or a magnet, or held hydrogen."}, "notes": ["Ca and Mg are ordered here on sites with like surroundings, over which a real sample may mix them at random. The conductivity is the ordered model's. Scattering by disorder is left out, so the disordered alloy's may be several times lower, above all where it mixes unlike masses.", "The conductivity is a mean over directions, for the perfect lattice as it is at 0 K, whether or not that survives to this temperature.", "The force constants were fitted to the forces in 100 randomly displaced supercells, without the long-range forces of Born charges, which need a gap.", "In r²SCAN the crystal has no gap, or one of under 0.1 eV. Heat that electrons carry, which is most of a good metal's, is left out, and so is their scattering of phonons. In our test, InAs, InSb and black phosphorus, whose calculated gaps are under 0.1 eV, came within 13% of their measured conductivities. Cu, TiC and θ-TaN came within 15% of the lattice's part in published calculations that have that scattering, but W was 4 times as high. Al was about 2 to 3.5 times as high as published even without it. TiN, HfN, TaC and NbC, which were checked for their high values, were 4 to 9 times as high as published lattice parts.", "The strongest bonds set the cubic forces' share, which says little of a loosely held atom.", "The carriers' medians are weighted by the heat that each mode carries, and that of the free path needn't be the product of the other two. These medians follow whichever modes still carry the heat, so more scattering can raise them.", "Branches are counted from the lowest at each wavevector.", "The phonons' mesh has 1,053 wavevectors, and a listed mode's share of the heat is that of all its equivalent wavevectors together. The modes nearest Γ also stand for the longer waves that the mesh misses, so their shares, and those of the lowest frequencies, depend on the mesh.", "Tunnelling between branches is in the conductivity, and is left out of the shares of the heat and of the medians.", "An element's sites are numbered in the order in which the structure lists them.", "The heat capacity and the diffusivity too are the vibrations' alone.", "The supercells' electrons are smeared by 0.2 eV, which weakens any anomaly that comes from the Fermi surface.", "Wavevectors q are in the reciprocal axes of the conventional cell.", "The values leave out spin–orbit coupling."], "caution": "The crystal's structure or ground state is in some doubt; see the notes after the results.", "structure": {"cell": {"a": 7.677, "c": 4.716}, "sites": [["Ca", "3f", 0.4271, 0, 0], ["Mg", "3g", 0.7511, 0, 0.5], ["Sn", "1a", 0, 0, 0], ["Sn", "2d", "1/3", "2/3", 0.5]], "relaxed_in": "r²SCAN", "starting_structure": "a calculated one from the Open Quantum Materials Database"}, "values": {"conductivity_W_per_m_K": 3.4, "conductivity_by_axis_W_per_m_K": {"a": 3.2, "b": 3.2, "c": 3.8}, "isotopically_pure_conductivity_W_per_m_K": 3.5, "conductivity_in_100_nm_grains_W_per_m_K": 2.1, "conductivity_by_axis_within_one_100_nm_grain_W_per_m_K": {"a": 2.0, "b": 2.0, "c": 2.4}, "frequency_below_which_heat_is_carried_in_100_nm_grains_cm-1": {"50%": 59, "90%": 110}, "percent_of_heat_by_the_lowest_three_branches_in_100_nm_grains": 74, "lattice_thermal_diffusivity_mm2_per_s": 2.3, "isochoric_heat_capacity_MJ_per_m3_K": 1.48, "heat_carriers": {"median_free_path_nm": 48, "median_speed_km_per_s": 2.7, "median_lifetime_ps": 15, "percent_of_heat_capacity_that_carries_half_the_heat": 0.8}, "frequency_below_which_heat_is_carried_cm-1": {"50%": 46, "90%": 95}, "percent_of_heat_by_frequency_cm-1": {"0 to 20": 8, "20 to 40": 35, "40 to 60": 25, "60 to 80": 14, "80 to 100": 11, "100 to 120": 2, "120 to 140": 1, "140 to 160": 2, "over 160": 4}, "percent_of_heat_by_branch": {"1": 28, "2": 20, "3": 35, "4": 3, "5": 2, "6": 3, "7 to 27": 9}, "modes_that_carry_the_most_heat": [{"branch": 3, "at": "q = (1/9, 0, 0)", "equivalent_wavevectors": 6, "frequency_cm-1": 26, "speed_km_per_s": 4.6, "lifetime_ps": 61, "percent_of_heat": 6.8}, {"branch": 3, "at": "q = (0, 0, 1/13)", "equivalent_wavevectors": 2, "frequency_cm-1": 26, "speed_km_per_s": 4.7, "lifetime_ps": 120, "percent_of_heat": 5.0}, {"branch": 1, "at": "q = (1/9, 0, 0)", "equivalent_wavevectors": 6, "frequency_cm-1": 17, "speed_km_per_s": 3.0, "lifetime_ps": 100, "percent_of_heat": 4.8}, {"branch": 1, "at": "q = (1/9, 0, 1/13)", "equivalent_wavevectors": 12, "frequency_cm-1": 22, "speed_km_per_s": 2.7, "lifetime_ps": 70, "percent_of_heat": 4.7}, {"branch": 3, "at": "q = (1/9, 0, 1/13)", "equivalent_wavevectors": 12, "frequency_cm-1": 39, "speed_km_per_s": 4.7, "lifetime_ps": 22, "percent_of_heat": 4.6}, {"branch": 2, "at": "q = (1/9, 0, 1/13)", "equivalent_wavevectors": 12, "frequency_cm-1": 24, "speed_km_per_s": 3.0, "lifetime_ps": 27, "percent_of_heat": 2.3}, {"branch": 3, "at": "q = (1/9, 1/9, 0)", "equivalent_wavevectors": 6, "frequency_cm-1": 45, "speed_km_per_s": 4.3, "lifetime_ps": 30, "percent_of_heat": 2.2}, {"branch": 3, "at": "q = (1/9, 1/9, 1/13)", "equivalent_wavevectors": 12, "frequency_cm-1": 53, "speed_km_per_s": 4.3, "lifetime_ps": 15, "percent_of_heat": 2.0}], "heat_capacity_weighted_anharmonic_linewidth_percent_of_frequency": 1.1, "cubic_forces_at_classical_thermal_displacements_percent_of_harmonic": 19, "four_phonon_percent_of_heat_carrying_phonons_scattering": 4, "tunnelling_percent_of_conductivity": 3}, "ground_state": {"method": "r²SCAN", "program": "dft", "energy_above_hull_meV_per_atom": 0, "magnetic_order": "none"}, "notes_on_the_results": {"notes": ["The conductivity would be 4% higher without four-phonon scattering, and unchanged in the relaxation-time approximation.", "Our own correction for the longest sound waves, which phono3py's mesh samples poorly, gives 13% of the conductivity.", "The grains' walls are taken to scatter every phonon. The conductivity in grains includes 0.10 W/(m K) of tunnelling, which was calculated again with the walls' scattering added to the modes' widths. The values by axis within one grain include tunnelling.", "By the fitted force constants, the lowest optical mode at Γ is 91 cm⁻¹, moving the atoms mostly along c, with 92% of its kinetic energy on Sn (58% on Sn1 and 34% on Sn2); and the lowest mode of the waves that double the cell, at L, is 61 cm⁻¹, moving the atoms mostly perpendicular to c, with 74% of its kinetic energy on Sn (65% on Sn1) and 17% on Ca. A mode can be low because its atoms are heavy, so these shares needn't show which atom is held most loosely.", "A separate calculation of its harmonic spectrum, by frozen waves, found no imaginary mode at its own wavevectors.", "The remaining notes are on the crystal's structure and ground state.", "The ground state's bands, in r²SCAN, touch or overlap only slightly, and that functional can close a real gap."]}, "run_times": {"this_property": ["Drawing of randomly displaced supercells: 1 s on 4 vCPUs (AMD EPYC).", "r²SCAN single point, 104 runs: from 14 s (45 atoms, 12 k-points) to 46 s (45 atoms, 36 k-points) on 16 vCPUs (AMD EPYC), summing to 40 min.", "phono3py and FourPhonon, phonon Boltzmann transport with three-phonon scattering and randomly sampled four-phonon processes, after a fit of force constants to given forces (9 atoms, 1,053 three-phonon q-points): 4.3 min on 16 vCPUs (AMD EPYC).", "Together these used 12 vCPU-hours."]}}